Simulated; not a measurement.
{"formula": "Zr2Ir", "space_group": "I4/mcm", "property": "surface energy and work function", "of": {"face": "(1 1 0)", "terminations": ["2 Zr, with Zr at 1.60 Å beneath it as cut", "Zr, with 2 Ir at 0.70 Å beneath it as cut"]}, "method": {"name": "r²SCAN on a slab", "program": "dft", "known_error": "In our r²SCAN tests, work functions were 0.2 eV too low on average and up to 0.7 (37 faces of 16 crystals), and five elements' mean surface energies within 21% of measurement; compounds' are untested."}, "notes": ["The surface stress is rough: in our test on one face of a metal, it went from 0.8 to 1.9 N/m with the mesh and the thickness.", "The cut breaks 33.9 Zr–Zr (3.19 to 3.67 Å) and 15.1 Zr–Ir (2.80 Å) bonds per nm², for the two new faces together.", "The slab's two sides differ, so its energy and stress are their means, and any pair of numbers is in the order of the terminations.", "The slab is bare and stoichiometric. A learned potential (PET-OMat) chose its cut and starting positions, from which r²SCAN relaxed it, with its middle held. A reconstruction may have been missed, and no other thickness was tried.", "The values leave out spin–orbit coupling.", "The remaining notes are on the crystal's structure and ground state.", "A real form can lie above another if it is made at high pressure or temperature. DFT can also misrank two forms, as r²SCAN puts rutile above anatase, and hcp Co above bcc."], "caution": "The crystal's structure or ground state is in some doubt; see the notes after the results.", "structure": {"cell": {"a": 6.502, "c": 5.779}, "sites": [["Zr", "8h", 0.1735, 0.6735, 0], ["Ir", "4a", 0, 0, 0.25]], "relaxed_in": "r²SCAN", "starting_structure": "a calculated one from the Materials Project", "slab": {"atoms": 18, "thickness_A": 13.8, "surface_cell": {"a": 5.43, "b": 5.43, "gamma": 115.7}}}, "values": {"mean_surface_energy_J_per_m2": 1.91, "work_function_eV": [3.4, 3.41], "mean_tensile_surface_stress_averaged_over_directions_N_per_m": 1.3, "outer_atoms_move_out_from_slab_middle_A": [{"Zr": -0.25}, {"Zr": -0.05}]}, "ground_state": {"method": "r²SCAN", "program": "dft", "energy_above_hull_meV_per_atom": 33, "magnetic_order": "none"}, "notes_on_the_results": {"notes": ["Another cut of this face gives 1.89 J/m².", "The remaining notes are on the crystal's structure and ground state.", "The crystal lies 33 meV per atom above another structure of this formula, one from Alexandria in space group Pnma."]}, "run_times": {"this_property": ["The learned potential PET-OMat, first guess at the structure, which DFT may not use (6 atoms): 9 s on 4 vCPUs (Intel Xeon).", "The learned potential PET-OMat, screening and relaxations of candidate slabs, 3 runs (at most 112 atoms): from 28 s (1 face) to 1.9 min (13 faces) on 16 vCPUs (AMD EPYC), summing to 2.9 min.", "r²SCAN relaxation in a fixed cell, 3 runs (cell with vacuum): from 30 s (18 atoms, 49 k-points, 7 steps) to 78 s (30 atoms, 35 k-points, 6 steps) on 16 vCPUs, summing to 2.8 min.", "r²SCAN relaxation in a fixed cell (24 atoms, 49 k-points, cell with vacuum, 6 steps): 5 s on one H100 GPU.", "r²SCAN single point, 5 runs: from 28 s (6 atoms, 1,600 k-points) to 9.3 min (24 atoms, 100 k-points, cell with vacuum) on 4 vCPUs, summing to 15 min.", "r²SCAN single point, 3 runs: from 25 s (18 atoms, 100 k-points, cell with vacuum) to 83 s (36 atoms, 60 k-points, cell with vacuum) on 16 vCPUs (AMD EPYC), summing to 2.5 min.", "Together these used 3.2 vCPU-hours and 5 s of an H100.", "These runs were for 4 cuts of its faces together."]}}